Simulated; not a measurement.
{"formula": "PdGa5", "space_group": "I4/mcm", "property": "phonon-limited electrical resistivity", "method": {"name": "Harmonic phonons and their coupling to the electrons by linear response in r²SCAN, without spin–orbit coupling, and then the Boltzmann equation, whose result our own script scales to the converged plasma energy", "program": "dft", "known_error": "In our tests it gave 0.35 to 1.6 times the measured resistivities of 37 compounds, and typically 0.85 times."}, "notes": ["The mesh of phonons stands for a supercell 13 Å wide. The electrons' smearing of 0.4 eV, with which the phonons were calculated, can hide a weak charge-density wave. For the sums over the Fermi surface, the phonons and their coupling were interpolated onto a much denser mesh.", "The resistivity that is given without an axis is the inverse of the conductivity's mean over directions, the mean free path is a mean too, and the plasma energy a root mean square.", "In our tests on 20 superconductors, λ in r²SCAN was typically 1.5 times the value inferred from experiment."], "caution": "Some of these results are doubtful; see the notes after them.", "structure": {"cell": {"a": 6.434, "c": 9.916}, "sites": [["Pd", "4a", 0, 0, 0.25], ["Ga", "4c", 0, 0, 0], ["Ga", "16l", 0.1453, 0.6453, 0.1395]], "relaxed_in": "r²SCAN", "starting_structure": "a measured one from the Crystallography Open Database"}, "values": {"resistivity_300K_microohm_cm": 22, "resistivity_by_axis_300K_microohm_cm": {"a": 40, "c": 12}, "resistivity_rise_300K_percent_per_K": 0.35, "resistivity_77K_microohm_cm": 4.4, "resistivity_of_8nm_wire_along_best_of_three_axes_300K_microohm_cm": 17, "current_weighted_mean_free_path_300K_nm": 8.8, "drude_lifetime_300K_fs": 8.5, "electronic_thermal_conductivity_by_wiedemann_franz_300K_W_per_m_K": 33, "plasma_energy_eV": 5.1, "plasma_energy_by_axis_eV": {"a": 3.8, "c": 7.0}, "root_mean_square_fermi_speed_1e6_m_per_s": 0.93, "states_of_both_spins_at_fermi_level_per_eV_per_atom": 0.2, "electron_phonon_coupling_lambda": 0.5, "transport_electron_phonon_coupling": 0.49, "phonon_energy_below_which_half_of_the_transport_coupling_lies_meV": 10, "phonon_energy_below_which_half_of_the_resistivity_at_77K_lies_meV": 9.2}, "measured": ["Measured: electron–phonon coupling constant 0.49 (single crystal, by McMillan's formula, inverted McMillan formula)."], "ground_state": {"method": "r²SCAN", "program": "dft", "energy_above_hull_meV_per_atom": 12, "magnetic_order": "none"}, "notes_on_the_results": {"notes": ["In μΩ cm, the resistivity is 1207 times the transport coupling, λ_tr, over the square of the plasma energy in eV, times 0.98 for how fully 300 K excites the phonons, and times 1.00 for the rest: the current favours the states that scatter least, and the bands change within kT of the Fermi level. The rise with temperature and the value at 77 K are by Ziman's formula, which at 77 K lay 10 to 80% above the full Boltzmann equation in our tests.", "The wire is a square one along c, the best of three directions at right angles, whose walls scatter every electron diffusely. Wires in other directions may differ: in our two tests on cubic metals, they gave up to 7% more in NiAl, and about twice as much in ReO₃.", "The mean free path isn't scaled to the converged plasma energy, and its convergence with the mesh for the Fermi surface wasn't checked. With an eighth of the points on the mesh for the Fermi surface, the resistivity comes out within 1%, and the wire's differs by 1%. The full mesh's density of states is within 3% of the converged one. The phonons' own mesh wasn't refined."]}, "run_times": {"this_property": ["r²SCAN single point, 2 runs (12 atoms): 12 s (75 k-points) and 32 s (432 k-points) on 4 vCPUs (Intel Xeon).", "r²SCAN relaxation (12 atoms, 200 k-points, 2 steps): 8 s on 16 vCPUs (Intel Xeon).", "r²SCAN DFPT electron–phonon coupling with its ground state, Boltzmann resistivity and Eliashberg equations (12 atoms, 6×6×6 k-mesh, 2×2×2 q-mesh, 14×14×14 fine k- and q-mesh): 13 min on 60 vCPUs (Intel Xeon).", "Together these used 13 vCPU-hours."]}}